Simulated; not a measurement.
{"material": "amorphous Si₆₁Al₂₄Ca₁₅ oxynitride with 16% N", "family": "silicate glasses and oxynitrides", "design": {"base": "Si", "second": "Ca", "second_percent": 15, "third": "Al", "third_percent": 24, "fourth": null, "fourth_percent": 0, "nitrogen": 16}, "nominal_atomic_percent": {"Al": 9.22, "Ca": 5.77, "N": 9.85, "O": 51.72, "Si": 23.44}, "method": "One cell of this glass, which learned potentials quenched from the melt and DFT then relaxed. One cell's values scatter about the glass's. Springs kept the hot anions from pairing. So fast a quench leaves more disorder than a real glass has, and the composition may really crystallise or unmix. VASP then calculated the cells in r²SCAN+rVV10 at one k-point, without spin. A learned potential proposes how the ions follow a strain or a field, and directions in which it slides are pinned. That can leave one cell's modulus a fifth too high. The moduli are Voigt's averages, an upper bound. Neighbours are counted within 1.32 times the cation's usual distance to its three nearest anions, and their means are over the cations. The mean bond length averages each kind of bond's median. The formation energy is from the elements' crystals and molecules, with no correction. The electrons' responses are plain r²SCAN's. The spectrum is of independent electrons on a finer mesh, with the empty bands raised by HSE06's shift. Tauc's line is fitted where α is 30,000 to 200,000 per cm, and no gap is given where it ends well below the cells' lowest transitions. The index is at 633 nm, from ε∞ in a finite field, with that spectrum's dispersion.", "check_against_measurements": {"summary": "Against measurements on dense films and bulk glasses of oxides and oxynitrides, this method's mean error, and its root-mean-square error in a change, were: density 1% low and 5% (45 cases); Young's modulus 18% low and 21% (29 cases); index 1% high and 3% (34 cases); dielectric constant κ 3% low and 37% (76 cases); Tauc gap 13% low and 23% (31 cases, and 1 with no value). Over amorphous materials of all sorts, they were 1% high and 2% for 50 bond lengths, and 1% high and 13% for 53 coordination numbers. No formation energy or thermal conductivity was compared.", "properties": {"density": {"bar": "met", "least_change_taken_as_resolved": "12%"}, "Young's modulus": {"bar": "missed, with an error in a change of 21% (23% among films), against a bar of 11% and 64% for predicting no change", "least_change_taken_as_resolved": "26%"}, "refractive index": {"bar": "missed, with an error in a change of 4.1% among films, against a bar of 3.5% and 19% for predicting no change", "least_change_taken_as_resolved": "7%"}, "dielectric constant κ": {"bar": "missed, with an error in a change of 37% (45% among films), against a bar of 15% and 90% for predicting no change", "least_change_taken_as_resolved": "57%"}, "Tauc gap": {"bar": "missed, with an error in a change of 23%, against a bar of 9% and 39% for predicting no change", "least_change_taken_as_resolved": "26%"}, "mean bond length": {"bar": "missed, with an error in a change of 2.7% among films, against a bar of 2% and 22% for predicting no change", "least_change_taken_as_resolved": "4%"}, "mean coordination number": {"bar": "missed, with an error in a change of 13% (15% among films), against a bar of 10% and 69% for predicting no change", "least_change_taken_as_resolved": "17%"}}}, "atoms_in_the_cell": {"Al": 10, "Ca": 6, "N": 10, "O": 52, "Si": 23}, "density_g_per_cm3": 2.762, "youngs_modulus_gpa": 96.527, "mean_coordination": 4.359, "mean_bond_length_angstrom": 1.857, "formation_energy_ev_per_atom": -2.738, "static_dielectric_constant": 7.608, "refractive_index": 1.665, "tauc_gap_ev": 5.687, "bulk_modulus_gpa": 61.63, "shear_modulus_gpa": 38.955, "electronic_dielectric_constant": 2.725, "hse06_gap_between_levels_at_gamma_ev": 4.543, "failures": [], "structure_from_the_learned_potential": {"cubic_cell_side_angstrom": 10.871, "positions_angstrom": {"Al": [[8.245, 4.61, 7.602], [2.457, 6.559, 1.225], [1.309, 3.236, 0.592], [8.892, 2.03, 7.042], [1.115, 2.836, 4.143], [3.427, 3.893, 2.11], [0.233, 8.248, 7.056], [8.642, 5.762, 0.567], [6.692, 8.312, 5.05], [8.982, 10.143, 8.694]], "Ca": [[3.491, 4.145, 5.653], [7.419, 9.072, 0.405], [10.819, 8.621, 0.501], [6.782, 4.888, 3.154], [9.047, 2.015, 0.133], [6.124, 10.393, 7.85]], "N": [[4.858, 4.341, 10.037], [5.225, 4.14, 7.204], [5.858, 6.583, 8.841], [2.471, 4.702, 0.655], [9.359, 5.376, 2.302], [10.188, 10.634, 10.061], [8.175, 2.95, 2.472], [0.186, 7.567, 5.405], [4.61, 0.82, 0.029], [1.771, 7.597, 7.849]], "O": [[6.074, 1.335, 3.55], [8.242, 6.326, 7.444], [3.076, 6.918, 4.774], [8.261, 0.637, 7.768], [10.267, 9.898, 4.558], [1.778, 0.833, 10.607], [6.163, 10.008, 5.048], [0.642, 1.295, 8.163], [5.634, 3.759, 4.695], [5.758, 6.973, 4.221], [3.486, 6.707, 10.428], [10.001, 9.355, 7.542], [0.637, 6.496, 1.023], [0.197, 5.55, 8.449], [4.206, 8.724, 8.901], [10.438, 3.646, 4.081], [4.313, 8.652, 3.03], [10.713, 3.052, 1.531], [2.726, 5.031, 8.607], [8.613, 0.727, 3.816], [6.457, 8.182, 6.762], [9.408, 4.622, 10.312], [7.226, 4.247, 8.912], [3.784, 6.099, 2.446], [6.992, 5.15, 0.781], [1.007, 5.959, 3.499], [10.158, 1.362, 5.925], [8.348, 8.056, 4.585], [5.529, 8.174, 0.283], [10.3, 7.943, 2.83], [2.68, 2.357, 1.372], [5.864, 1.532, 6.18], [2.175, 8.319, 1.579], [3.888, 0.481, 4.859], [1.86, 9.973, 8.778], [2.943, 10.769, 1.942], [7.785, 3.307, 6.363], [8.92, 7.456, 0.347], [9.64, 3.474, 7.959], [1.504, 0.002, 6.083], [2.575, 3.656, 3.626], [0.672, 3.237, 9.839], [5.143, 3.746, 1.813], [3.437, 9.419, 6.602], [7.033, 0.087, 9.922], [7.28, 0.554, 1.457], [2.204, 9.473, 4.074], [6.738, 2.558, 0.005], [7.729, 8.736, 8.843], [1.59, 2.627, 5.911], [0.535, 1.217, 3.678], [1.649, 5.472, 6.21]], "Si": [[6.213, 0.98, 0.11], [10.116, 0.589, 4.36], [10.49, 4.237, 9.213], [2.797, 10.261, 5.347], [2.905, 9.333, 2.59], [4.26, 7.136, 3.619], [1.641, 5.925, 7.807], [1.462, 6.556, 4.938], [9.904, 8.347, 4.383], [5.961, 3.95, 0.421], [9.665, 3.715, 2.658], [2.834, 8.904, 8.059], [4.868, 7.557, 9.891], [10.696, 6.382, 2.419], [5.742, 4.822, 8.639], [7.155, 7.421, 8.001], [5.524, 0.582, 4.85], [6.097, 3.221, 6.123], [0.87, 1.374, 6.591], [3.349, 5.037, 10.134], [0.824, 0.215, 9.428], [3.141, 0.92, 0.697], [7.529, 1.471, 2.833]]}}, "structure_relaxed_by_dft": {"cubic_cell_side_angstrom": 10.856, "positions_angstrom": {"Al": [[8.242, 4.612, 7.578], [2.449, 6.537, 1.22], [1.332, 3.172, 0.585], [8.868, 2.031, 7.028], [1.113, 2.832, 4.133], [3.439, 3.911, 2.127], [0.206, 8.236, 7.048], [8.633, 5.751, 0.554], [6.671, 8.299, 5.05], [8.939, 10.153, 8.706]], "Ca": [[3.477, 4.139, 5.661], [7.426, 9.061, 0.408], [10.816, 8.6, 0.447], [6.79, 4.891, 3.14], [9.048, 2.009, 0.138], [6.105, 10.377, 7.834]], "N": [[4.853, 4.317, 10.021], [5.22, 4.126, 7.194], [5.853, 6.574, 8.842], [2.459, 4.681, 0.658], [9.352, 5.367, 2.285], [10.159, 10.661, 10.063], [8.17, 2.948, 2.452], [0.161, 7.54, 5.397], [4.618, 0.806, 10.836], [1.745, 7.596, 7.853]], "O": [[6.052, 1.335, 3.523], [8.237, 6.33, 7.432], [3.069, 6.901, 4.778], [8.228, 0.627, 7.724], [10.234, 9.882, 4.575], [1.773, 0.888, 10.615], [6.137, 9.99, 5.024], [0.656, 1.298, 8.162], [5.631, 3.768, 4.674], [5.751, 6.947, 4.225], [3.498, 6.685, 10.431], [9.978, 9.341, 7.578], [0.636, 6.492, 0.994], [0.189, 5.535, 8.44], [4.193, 8.706, 8.9], [10.425, 3.649, 4.081], [4.312, 8.624, 3.033], [10.721, 3.033, 1.536], [2.731, 5.033, 8.595], [8.586, 0.729, 3.822], [6.443, 8.185, 6.76], [9.393, 4.595, 10.306], [7.224, 4.245, 8.889], [3.775, 6.068, 2.45], [6.984, 5.155, 0.767], [1.016, 5.966, 3.469], [10.139, 1.363, 5.926], [8.319, 8.039, 4.563], [5.527, 8.179, 0.297], [10.283, 7.943, 2.811], [2.731, 2.355, 1.391], [5.856, 1.534, 6.154], [2.184, 8.295, 1.573], [3.867, 0.487, 4.845], [1.86, 9.968, 8.82], [2.975, 10.746, 1.932], [7.776, 3.311, 6.342], [8.918, 7.442, 0.328], [9.628, 3.46, 7.947], [1.485, 10.854, 6.075], [2.572, 3.657, 3.632], [0.677, 3.222, 9.825], [5.153, 3.742, 1.818], [3.422, 9.421, 6.611], [7.072, 0.091, 9.898], [7.272, 0.551, 1.451], [2.197, 9.455, 4.062], [6.745, 2.554, 0.004], [7.699, 8.731, 8.849], [1.586, 2.625, 5.902], [0.524, 1.215, 3.669], [1.634, 5.464, 6.203]], "Si": [[6.224, 0.974, 0.097], [10.092, 0.587, 4.366], [10.475, 4.218, 9.203], [2.782, 10.248, 5.341], [2.909, 9.314, 2.582], [4.252, 7.107, 3.624], [1.633, 5.921, 7.802], [1.447, 6.543, 4.926], [9.88, 8.332, 4.367], [5.96, 3.942, 0.419], [9.662, 3.709, 2.649], [2.816, 8.899, 8.069], [4.867, 7.546, 9.89], [10.681, 6.383, 2.395], [5.734, 4.812, 8.625], [7.142, 7.418, 7.999], [5.504, 0.585, 4.828], [6.089, 3.221, 6.104], [0.865, 1.375, 6.589], [3.346, 5.015, 10.13], [0.818, 0.239, 9.441], [3.166, 0.924, 0.697], [7.517, 1.474, 2.825]]}}, "run_times": ["melt and quench on the learned potential PET-MAD-S 1.6, 6 runs (99 to 104 atoms): 3,558 to 4,304 s each on 4 vCPUs (Intel Xeon).", "r²SCAN+rVV10 relaxation in VASP, 6 runs (99 to 104 atoms): 235 to 474 s each on 16 vCPUs (AMD EPYC, Intel Xeon).", "r²SCAN response to a field in VASP, 4 runs (99 to 104 atoms): 975 to 1,500 s each on 16 vCPUs (AMD EPYC).", "r²SCAN+rVV10 force constants in VASP, 4 runs (99 to 104 atoms): 370 to 482 s each on 16 vCPUs (Intel Xeon).", "r²SCAN+rVV10 elastic constants in VASP, 6 runs (99 to 104 atoms): 640 to 1,042 s each on 16 vCPUs (AMD EPYC, Intel Xeon).", "HSE06 levels in VASP, 4 runs (99 to 104 atoms): 138 to 177 s each on 16 vCPUs (AMD EPYC, Intel Xeon).", "r²SCAN optical spectrum in VASP, 4 runs (99 to 104 atoms): 387 to 557 s each on 16 vCPUs (Intel Xeon).", "r²SCAN response to a field in VASP (again, by damped steps, as the Born charges had missed their sum rule), 2 runs (99 to 102 atoms): 1,573 to 2,002 s each on 16 vCPUs (AMD EPYC)."]}